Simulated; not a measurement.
{"formula": "Ag2CuP2O7", "space_group": "C2/c", "property": "magnetic ground state among collinear orders", "method": {"name": "r²SCAN+U (U = 3 eV on Cu)", "program": "dft", "known_error": "It can choose the wrong order, or give one to a crystal that really has none, and on three antiferromagnets of divalent Cu in our tests, r²SCAN with a U made the strongest coupling 1.3 to 1.9 times the measured one. Its competing phases and elements may have used one too. Put on one zero, their energies agreed within 0.13 meV per atom in nine of ten, but about one magnetic run in fifty ended in another state."}, "notes": ["The moments are spins alone, and a site's is that within a sphere whose radius is about 0.4 of its atom's shortest bond.", "A label such as O2 counts that element's sites, in the structure's order.", "In our tests on ten oxides and oxychlorides of divalent Cu, the gap in r²SCAN with a U missed measured ones by 0.4 eV on average, and was from 1.0 too narrow to 0.4 too wide.", "Where Cu is beyond divalent, the gap and the moments can be false: r²SCAN with a U gave both to LaCuO₃, whose films are paramagnetic metals (Wang et al., arXiv:2504.07369, 2025)."], "caution": "Some of these results are doubtful; see the notes after them.", "structure": {"cell": {"a": 16.059, "b": 5.428, "c": 8.526, "beta": 119.72}, "sites": [["Ag", "8f", 0.2356, 0.1609, 0.2857], ["Cu", "4a", 0, 0, 0], ["P", "8f", 0.1009, 0.3427, 0.8458], ["O", "4e", 0, 0.5091, 0.25], ["O", "8f", 0.1007, 0.1883, -0.0037], ["O", "8f", 0.1016, 0.1826, 0.6982], ["O", "8f", 0.1802, 0.4703, 0.4191]], "relaxed_in": "r²SCAN+U (U = 3 eV on Cu)", "starting_structure": "a calculated one from the Materials Project"}, "values": {"magnetic_order": "antiferromagnetic", "kind_of_order_is_decided_in_this_method": true, "net_moment_μB_per_formula_unit": 0.0, "site_moments_μB": {"Cu": [0.72, -0.72], "O2": [0.05, -0.05], "O3": [0.05, -0.05]}, "list_of_orders": [{"order": "spins opposed in all of the Cu–Cu pairs at 4.26 Å, none at 5.43 Å and none at 7.49 Å", "energy_meV_per_magnetic_atom": -5.1}, {"order": "the ground state's order (spins opposed in all of the Cu–Cu pairs at 4.26 Å, none at 5.43 Å and all at 7.49 Å)", "energy_meV_per_magnetic_atom": -5.0}, {"order": "spins opposed in all of the Cu–Cu pairs at 4.26 Å, all at 5.43 Å and half at 7.49 Å", "energy_meV_per_magnetic_atom": -5.0}, {"order": "spins opposed in half of the Cu–Cu pairs at 4.26 Å, all at 5.43 Å and half at 7.49 Å", "energy_meV_per_magnetic_atom": -2.6}, {"order": "parallel spins", "energy_meV_per_magnetic_atom": 0}]}, "ground_state": {"method": "r²SCAN+U", "program": "dft", "energy_above_hull_meV_per_atom": 0}, "notes_on_the_results": {"notes": ["By their coarse meshes of k-points, the list's energies can be several meV off.", "Spins are opposed in all of the Cu–Cu pairs at 4.26 Å and in none at 5.43 Å. The spins form alternating (001) layers, 3.7 Å apart.", "This is the lowest state found from nine collinear starts. The list's distances and energies, per Cu, are from rougher runs with fewer k-points, on the structure relaxed from parallel spins. With the full k-points, and relaxed only where that promised a gain, this state lies 5.0 meV per Cu below parallel spins. Relaxing this order promised next to no gain, so its structure is the one to which the parallel start relaxed. The order that is lowest in the list has no final run to set against this one, so the pattern of the opposed spins is in doubt. The list leaves out further states, from −2.5 up.", "The electrons with a U may settle in several states, and this is the lowest that a search found in this cell."]}}